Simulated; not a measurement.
{"formula": "TiTaRh2", "space_group": "P4/mmm", "property": "relaxed structure and formation energy", "method": {"name": "r²SCAN", "program": "dft", "known_error": "On alloys and other crystals with few anions or none in our tests, it missed measured formation enthalpies by 0.05 eV per atom and volumes by 1.5% on average. Its competing phases and elements may have used any of our builds. Put on one zero, their energies agreed within 0.13 meV per atom in nine of ten, but about one magnetic run in fifty ended in another state."}, "notes": ["A learned potential took the relaxation's first steps, and DFT finished it. No distortion of lower symmetry was looked for, except any that an order of spins or orbitals brings, so the crystal may be unstable against one.", "The values with spin–orbit coupling rest on a further run, with no atom moved and the spins started along c. All the others leave it out.", "The hull is built from a list of measured and predicted phases of these elements, in the same method. Most of those were relaxed by a learned potential and then loosely by DFT, which in a few left the potential's cell as it was.", "In our tests the cohesive energies of 22 transition metals missed by 0.4 eV per atom on average, and a compound carries its elements' errors in proportion.", "The states at the Fermi level are averaged over about 0.1 eV.", "The formation energy is relative to ω-Ti (lower in r²SCAN than its usual form), bcc Ta and fcc Rh."], "caution": "Some of these results are doubtful; see the notes after them.", "structure": {"cell": {"a": 4.086, "c": 3.647}, "sites": [["Ti", "1a", 0, 0, 0], ["Ta", "1c", 0.5, 0.5, 0], ["Rh", "2e", 0, 0.5, 0.5]], "relaxed_in": "r²SCAN", "before_relaxation": {"source": "a calculated one from the Alexandria database", "space_group": "P4/mmm", "cell": {"a": 4.083, "c": 3.718}, "sites": [["Ti", "1a", 0, 0, 0], ["Ta", "1c", 0.5, 0.5, 0], ["Rh", "2e", 0, 0.5, 0.5]]}}, "values": {"formation_energy_eV_per_atom": -0.606, "energy_above_hull_meV_per_atom": 78, "cohesive_energy_eV_per_atom": 6.49, "band_gap_eV": 0.0, "states_at_fermi_level_per_eV_per_atom": 0.81, "unenhanced_sommerfeld_coefficient_mJ_per_K2_per_mol_of_atoms": 1.91, "density_g_per_cm3": 11.85, "volume_Å3_per_atom": 15.22, "magnetic_order": "antiferromagnetic", "kind_of_order_is_decided_in_this_method": true, "net_moment_μB_per_formula_unit": 0.0, "formation_energy_with_spin_orbit_eV_per_atom": -0.61, "band_gap_with_spin_orbit_eV": 0.0, "states_at_fermi_level_with_spin_orbit_per_eV_per_atom": 0.81, "dimensions_of_bonding": 3, "is_polar": false, "nearest_neighbours_Å": {"Ta–Rh": 2.74, "Ti–Rh": 2.74}, "neighbours": {"Ti": "8 Rh at 2.74 Å and 4 Ta at 2.89 Å [cuboctahedron]", "Ta": "8 Rh at 2.74 Å and 4 Ti at 2.89 Å [cuboctahedron]", "Rh": "4 Ti at 2.74 Å, 4 Ta at 2.74 Å and 4 Rh at 2.89 Å [cuboctahedron]"}, "shortest_distances_of_other_pairs_Å": {"Ti–Ti": 3.65, "Ta–Ta": 3.65}, "lowest_mixture_of_other_formulas": [{"formula": "Ti9Rh11", "space_group": "I4/m", "share_of_atoms": 0.556, "formation_energy_eV_per_atom": -0.842, "structure_is_from": "our own calculations"}, {"formula": "Ta3Rh", "space_group": "Pm-3n", "share_of_atoms": 0.244, "formation_energy_eV_per_atom": -0.364, "structure_is_by_analogy": true}, {"formula": "TaRh2", "space_group": "I4_1/amd", "share_of_atoms": 0.2, "formation_energy_eV_per_atom": -0.633, "structure_is_from": "our own calculations"}], "energy_above_that_mixture_meV_per_atom": 78}, "notes_on_the_results": {"notes": ["Another structure of this formula, one from Alexandria in space group P4/mmm too but with its atoms arranged differently, lies 64 meV per atom below the crystal. That structure has a formation energy of −0.670 eV per atom and 15.1 Å³ per atom, and is listed with 4 atoms in its primitive cell. On its own mesh of k-points, that structure's gap is zero in r²SCAN.", "DFT often gives a metal weak moments that the real one lacks, so this one's may not be real."]}, "run_times": {"relaxation_and_ground_state": ["The learned potential PET-MAD, first guess at the structure, which DFT may not use (4 atoms): 7 s on 4 vCPUs (AMD EPYC).", "r²SCAN single point, 14 runs: from 6 s (4 atoms, 500 k-points, light settings) to 23 s (8 atoms, 250 k-points, spin-polarised, light settings) on 4 vCPUs (Intel Xeon), summing to 3.2 min.", "r²SCAN single point, 2 runs (8 atoms, 1,728 k-points, spin-polarised): 47 to 55 s each on 16 vCPUs (Intel Xeon).", "r²SCAN relaxation, 2 runs (4 atoms, 600 k-points, spin-polarised, 4 steps): 21 to 23 s each on 4 vCPUs (Intel Xeon).", "r²SCAN relaxation, 4 runs (spin-polarised, 5 steps): from 24 s (4 atoms, 3,328 k-points) to 73 s (8 atoms, 1,728 k-points) on 16 vCPUs (Intel Xeon), summing to 3.2 min.", "r²SCAN single point with band energies (8 atoms, 1,728 k-points, bands at 324 k-points, spin-polarised): 46 s on 16 vCPUs (Intel Xeon).", "r²SCAN single point with density of states (8 atoms, 160 k-points, 1,280-point k-mesh for the density of states, spin-polarised): 27 s on 16 vCPUs (Intel Xeon).", "r²SCAN+SOC single point with density of states (8 atoms, 160 k-points, 1,280-point k-mesh for the density of states): 81 s on 16 vCPUs (Intel Xeon).", "Together these used 2.2 vCPU-hours."]}}